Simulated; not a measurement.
{"formula": "Ba2FeNbO6", "space_group": "P-3m1", "property": "refractive index and optical absorption", "method": {"name": "r²SCAN+U by independent particles, moved to HSE06's gap, without excitons, local fields, phonons or spin–orbit coupling", "program": "dft", "known_error": "We have no test on magnets, and in our tests on 54 other crystals with direct gaps over 1.2 eV, it missed the refractive index measured below the gap by 3% on average."}, "notes": ["In a magnet one shift for all transitions is crude, and those within an ion's own shell, which colour many such crystals, are missing.", "The onsets share the error of HSE06's gap. In our tests on 44 magnetic insulators of 3d metals, HSE06 missed the measured gap, mostly an edge of absorption, by 0.7 eV on average, and was usually too wide.", "The remaining notes are on the crystal's structure and ground state.", "In our tests on oxides, the gap in r²SCAN with a U missed measured ones by 0.5 eV on average, and was about as often too wide as too narrow.", "r²SCAN+U can choose the wrong magnetic order, or give one to a crystal that really has none."], "caution": "The crystal's structure or ground state is in some doubt; see the notes after the results.", "values": {"refractive_index_at_long_wavelengths": 2.17, "electronic_permittivity": 4.73, "refractive_index_at_589_nm": 2.26, "refractive_index_at_589_nm_by_polarisation": {"across c": 2.25, "along c": 2.28}, "birefringence_at_long_wavelengths": 0.025, "birefringence_at_589_nm": 0.03, "abbe_number": 19, "onset_of_direct_absorption_at_1_per_μm_eV": 3.4, "onset_above_band_gap_eV": 0.4, "onset_of_direct_absorption_at_10_per_μm_eV": 3.94, "direct_absorption_at_589_nm_per_μm": 0, "efficiency_of_an_ideal_solar_cell_0.5_μm_thick_by_direct_absorption_percent": 1.8}, "structure": {"cell": {"a": 5.809, "c": 14.207}, "sites": [["Ba", "2c", 0, 0, 0.2493], ["Ba", "2d", "1/3", "2/3", 0.0949], ["Ba", "2d", "1/3", "2/3", 0.3978], ["Fe", "1a", 0, 0, 0], ["Fe", "2d", "1/3", "2/3", 0.6498], ["Nb", "1b", 0, 0, 0.5], ["Nb", "2d", "1/3", "2/3", 0.844], ["O", "6i", 0.1625, 0.8375, 0.5804], ["O", "6i", 0.1674, 0.8326, 0.9181], ["O", "6i", 0.4854, 0.5146, 0.7519]], "relaxed_in": "r²SCAN+U (U = 2.5 eV on Fe)", "starting_structure": "a calculated one from the Alexandria database"}, "ground_state": {"method": "r²SCAN+U", "program": "dft", "energy_above_hull_meV_per_atom": 22, "magnetic_order": "ferrimagnetic", "kind_of_order_is_decided_in_this_method": false}, "notes_on_the_results": {"notes": ["Every transition is moved up by 0.89 eV, which makes the least direct gap 3.07 eV, as in HSE06. The band gap in HSE06 is 3.00 eV, and without a phonon or the flip of a spin nothing is absorbed between the two.", "The transition across r²SCAN+U's least direct gap, at Γ, is forbidden or nearly so: its Kane energy 2|p|²/m is under 0.01 eV. The first transition at that point whose mean Kane energy is 1 eV or more lies 1.14 eV higher.", "Direct absorption that is under 1 per μm, but can still matter in a thick piece, begins at the least direct gap of 3.07 eV.", "Some polarisation reaches 1 per μm at 3.33 eV, and at 3.44 eV all of them do, a spread of 0.12 eV. By axis, it is first reached at 3.44 eV across c and 3.33 eV along c.", "Up to 10 eV, the mean ε₂, smoothed by 0.1 eV, has peaks of 4.7 at 5.3 eV and 5.1 at 6.4 eV.", "Sunlight (AM1.5G) offers 1.8 mA/cm² above the band gap of 3.00 eV, of which a film 500 nm thick on a mirror, with no reflection at its front, absorbs 0.7 by direct transitions. With only the radiative loss of a perfect absorber with that gap, a film's efficiency would be 1.8%.", "The remaining notes are on the crystal's structure and ground state.", "The crystal lies 22 meV per atom above another structure of this formula, one from the Materials Project in space group Fm-3m.", "The magnetic order is undecided, since the lowest states are too close to rank with confidence."]}, "run_times": {"this_property": ["HSE06 single point with band energies (30 atoms, 36 k-points, bands at 3 k-points, spin-polarised): 3.3 min on 16 vCPUs (AMD EPYC).", "r²SCAN+U single point with independent-particle optics (30 atoms, 196 k-points, 279 bands, k·p interpolation between the k-points, spin-polarised): 2.8 min on 16 vCPUs (AMD EPYC).", "r²SCAN+U single point with independent-particle optics (30 atoms, 196 k-points, 1 k-point for the optics, 103 empty bands, spin-polarised): 1.9 min on 16 vCPUs (AMD EPYC).", "Together these used 2.1 vCPU-hours."]}}